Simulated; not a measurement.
{"formula": "C13H23BN2", "space_group": "P2_1", "property": "orbital make-up of the electronic states", "method": {"name": "r²SCAN+rVV10, with Löwdin's projections of the states", "program": "our DFT code", "known_error": "In our tests on 61 crystals, our DFT code and VASP agreed within 0.05 eV on a centre and 1 point on a share nine times in ten, but another choice of orbitals often changes a share by 10 to 60% of itself, and typically moves a centre by 0.1 eV, or by 0.3 for an early metal's d and 0.7 for a metal's p."}, "notes": ["Our DFT code projects the states on free atoms' orbitals, made orthogonal by Löwdin's method, and our own script averages over energy, so counts and shares are approximate.", "A shell's centre is the mean energy of the middle 80% of its filled states, over all its element's atoms, and its marks are the means around their 10% and 90% points. Its count includes its share of the bonds, so a formally empty shell has one too.", "Energies are from the valence-band top, and states are counted down to −12 eV. A shell may have gaps between its marks, so its centre is a mean and needn't be a level. Weight in a distant band can pull a mark far out, and the centre too.", "The shares of the highest filled and the lowest empty state are means over any states that are degenerate with them. Those within 0.3 eV can differ, since a flatter band nearby can outweigh that state.", "The rest of the states lies in shells that aren't named, such as most elements' outer s, or in no orbital, as between the atoms.", "The remaining notes are on the crystal's structure and ground state.", "In a crystal of molecules, the gap in r²SCAN+rVV10 was typically 35 to 45% narrower than by G₀W₀ in our tests."], "caution": "Some of these results are doubtful; see the notes after them.", "structure": {"cell": {"a": 9.077, "b": 6.896, "c": 9.414, "beta": 101.15}, "sites": [["C", "2a", 0.0039, 0, 0.4308], ["C", "2a", 0.0826, 0.4557, 0.3619], ["C", "2a", 0.1242, 0.9985, 0.5409], ["C", "2a", 0.165, 0.951, 0.808], ["C", "2a", 0.1591, 0.5649, 0.1072], ["C", "2a", 0.2118, 0.468, 0.9788], ["C", "2a", 0.2509, 0.7516, 0.1551], ["C", "2a", 0.2716, 0.4672, 0.5944], ["C", "2a", 0.3513, 0.7374, 0.3051], ["C", "2a", 0.3576, 0.3637, 0.2831], ["C", "2a", 0.374, 0.3961, 0.016], ["C", "2a", 0.4045, 0.2681, 0.1507], ["C", "2a", 0.4481, 0.5539, 0.326], ["H", "2a", -0.0035, 0.0189, 0.316], ["H", "2a", 0.0422, 0.6081, 0.0674], ["H", "2a", 0.1056, 0.8665, 0.8764], ["H", "2a", 0.1146, 0.2515, 0.1871], ["H", "2a", 0.136, 0.3461, 0.9425], ["H", "2a", 0.1757, 0.8761, 0.1546], ["H", "2a", 0.2013, 0.5691, 0.8873], ["H", "2a", 0.2423, 0.0143, 0.5416], ["H", "2a", 0.1941, 0.0919, 0.8582], ["H", "2a", 0.2677, 0.8763, 0.7961], ["H", "2a", 0.2659, 0.4083, 0.7005], ["H", "2a", 0.2792, 0.7391, 0.3859], ["H", "2a", 0.321, 0.6122, 0.608], ["H", "2a", 0.3219, 0.7877, 0.0765], ["H", "2a", 0.3415, 0.3748, 0.5421], ["H", "2a", 0.3432, 0.1313, 0.1278], ["H", "2a", 0.3872, 0.258, 0.3715], ["H", "2a", 0.4037, 0.3177, 0.924], ["H", "2a", 0.4217, 0.8675, 0.3256], ["H", "2a", 0.4495, 0.5217, 0.0322], ["H", "2a", 0.4634, 0.0688, 0.7382], ["H", "2a", 0.4756, 0.7295, 0.8256], ["H", "2a", 0.5068, 0.5473, 0.4393], ["B", "2a", 0.1768, 0.4029, 0.2381], ["N", "2a", 0.0695, 0.9719, 0.6663], ["N", "2a", 0.121, 0.4742, 0.508]], "relaxed_in": "r²SCAN+rVV10", "starting_structure": "a measured one from the Crystallography Open Database"}, "values": {"filled_shells": {"C 2p": {"electrons_per_atom": 3.0, "centre_eV": -4.76, "lower_mark_eV": -9.0, "upper_mark_eV": -1.4}, "H 1s": {"electrons_per_atom": 0.7, "centre_eV": -5.18, "lower_mark_eV": -9.9, "upper_mark_eV": -1.6}, "B 2p": {"electrons_per_atom": 2.3, "centre_eV": -2.3, "lower_mark_eV": -7.5, "upper_mark_eV": -0.1}, "N 2p": {"electrons_per_atom": 3.0, "centre_eV": -6.09, "lower_mark_eV": -10.5, "upper_mark_eV": -2.0}}, "shares_within_0.3_eV_of_the_valence_band_top_percent": {"C 2p": 56, "B 2p": 20, "H 1s": 18, "N 2p": 4, "the rest": 2}, "shares_within_0.3_eV_of_the_conduction_band_bottom_percent": {"C 2p": 57, "N 2p": 22, "H 1s": 11, "the rest": 10}, "shares_of_the_highest_filled_state_percent": {"C 2p": 56, "B 2p": 18, "H 1s": 17, "N 2p": 7, "the rest": 2}, "shares_of_the_lowest_empty_state_percent": {"C 2p": 49, "N 2p": 26, "H 1s": 15, "B 2p": 1, "the rest": 10}}, "ground_state": {"method": "r²SCAN+rVV10", "program": "our DFT code", "energy_above_hull_meV_per_atom": 170, "magnetic_order": "none"}, "notes_on_the_results": {"notes": ["What a shell has below the lowest energy that is counted, as in the 2s bands of N, O and F, is left out, so its count can be short. That limit may run through a band here, so the marks and centres of N 2p may depend on it.", "The remaining notes are on the crystal's structure and ground state.", "Its volume ends 6% smaller than in the measured structure from which it began. The calculation leaves out thermal and zero-point expansion."]}, "run_times": {"this_property": ["Our DFT code, r²SCAN+rVV10 single point with density of states (78 atoms, 36 k-points, 336-point k-mesh for the density of states): 6.2 min on 16 vCPUs (Intel Xeon)."]}}